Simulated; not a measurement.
{"formula": "C16H16ClNO3", "space_group": "P2_1", "property": "Bader charges", "method": {"name": "r²SCAN+rVV10, with Bader's analysis of the density", "program": "our DFT code", "known_error": "In our tests on over 100 crystals, our DFT code's and VASP's mean charges of an element differed by 0.01 e in the median, and by about 0.3 e at most, in perchlorates, where our DFT code's match a calculation with all the electrons."}, "notes": ["Sites are numbered by element in the order of the structure's list, and are given only where an element's atoms differ by 0.05 e or more.", "A Bader charge is not an oxidation state: in a salt it's usually smaller, and in an alloy it also counts how the atoms share the space.", "Our own script averages the atoms' charges, and gives any maximum of the density on a bond between two like atoms of a non-metal or metalloid to those atoms.", "The remaining notes are on the crystal's structure and ground state.", "In a crystal of molecules, the gap in r²SCAN+rVV10 was typically 35 to 45% narrower than by G₀W₀ in our tests."], "structure": {"cell": {"a": 7.23, "b": 7.865, "c": 12.72, "beta": 104.88}, "sites": [["C", "2a", 0.0155, 0, 0.1282], ["C", "2a", 0.0444, 0.482, 0.9851], ["C", "2a", 0.0955, 0.5893, 0.8148], ["C", "2a", 0.1781, 0.4632, 0.2132], ["C", "2a", 0.1965, 0.9224, 0.1845], ["C", "2a", 0.2166, 0.5544, 0.0424], ["C", "2a", 0.2217, 0.1853, 0.5643], ["C", "2a", 0.2397, 0.2672, 0.6632], ["C", "2a", 0.266, 0.6634, 0.8723], ["C", "2a", 0.3208, 0.7948, 0.715], ["C", "2a", 0.3263, 0.6472, 0.9861], ["C", "2a", 0.3384, 0.1472, 0.9572], ["C", "2a", 0.3685, 0.1872, 0.512], ["C", "2a", 0.4113, 0.346, 0.7129], ["C", "2a", 0.435, 0.8438, 0.3354], ["C", "2a", 0.4611, 0.7681, 0.4379], ["H", "2a", 0.0422, 0.9081, 0.9737], ["H", "2a", 0.0453, 0.5989, 0.7272], ["H", "2a", 0.0344, 0.5183, 0.1973], ["H", "2a", 0.1195, 0.2711, 0.6995], ["H", "2a", 0.1668, 0.3271, 0.1953], ["H", "2a", 0.1789, 0.8534, 0.6956], ["H", "2a", 0.2525, 0.4837, 0.2982], ["H", "2a", 0.2253, 0.2221, 0.9044], ["H", "2a", 0.2781, 0.8645, 0.1324], ["H", "2a", 0.3161, 0.6803, 0.6658], ["H", "2a", 0.3179, 0.1461, 0.0393], ["H", "2a", 0.348, 0.1251, 0.4338], ["H", "2a", 0.3388, 0.0175, 0.9264], ["H", "2a", 0.343, 0.7707, 0.476], ["H", "2a", 0.424, 0.8851, 0.6988], ["H", "2a", 0.4261, 0.4096, 0.7901], ["O", "2a", 0.2894, 0.5466, 0.1513], ["O", "2a", 0.3847, 0.7559, 0.828], ["O", "2a", 0.4854, 0.7301, 0.0433], ["N", "2a", 0.2571, 0.9182, 0.2886], ["Cl", "2a", 0.0111, 0.0762, 0.5055]], "relaxed_in": "r²SCAN+rVV10", "starting_structure": "a measured one from the Crystallography Open Database"}, "values": {"mean_charges_e": {"C": 0.25, "H": 0.06, "O": -1.16, "N": -1.3, "Cl": -0.27}, "charges_of_unlike_sites_e": {"C1": -0.01, "C2": -0.04, "C3": -0.03, "C4": 0.46, "C5": 0.7, "C6": 0.56, "C7": 0.02, "C8": 0.01, "C9": 0.53, "C10": 0.45, "C11": 0.6, "C12": 0.44, "C13": 0.0, "C14": -0.02, "C15": 0.42, "C16": -0.03, "H1": 0.06, "H2": 0.1, "H3": 0.03, "H4": 0.08, "H5": 0.05, "H6": 0.04, "H7": 0.06, "H8": 0.04, "H9": 0.08, "H10": 0.04, "H11": 0.04, "H12": 0.1, "H13": 0.05, "H14": 0.07, "H15": 0.06, "H16": 0.08}, "mean_basin_volumes_Å3": {"C": 9.8, "H": 6.4, "O": 13.2, "N": 16.8, "Cl": 31.1}}, "ground_state": {"method": "r²SCAN+rVV10", "program": "our DFT code", "energy_above_hull_meV_per_atom": 280, "magnetic_order": "none"}, "notes_on_the_results": {"notes": ["The remaining notes are on the crystal's structure and ground state.", "Its volume ends 5% smaller than in the measured structure from which it began. The calculation leaves out thermal and zero-point expansion."]}, "run_times": {"this_property": ["Our DFT code, r²SCAN+rVV10 single point with Bader charges (74 atoms, 60 k-points): 65 s on 16 vCPUs (Intel Xeon)."]}}